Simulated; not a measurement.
{"formula": "AgPdRhO4", "space_group": "Imma", "property": "Seebeck coefficient against doping and temperature", "of": {"carriers": "holes"}, "method": {"name": "Boltzmann equation at a constant relaxation time, on HSE06's bands with spin–orbit coupling", "program": "The DFT code and BoltzTraP2 26.3.1", "known_error": "In our tests on 16 doped crystals with gaps under 1 eV in r²SCAN, it missed 66 measured coefficients by 20 μV/K in the median, and nine in ten by under 70. Our tests had bands that were fitted to HSE06's levels at fewer k-points."}, "notes": ["Each mass is that of one parabolic band with as many holes and the same conductivity or Seebeck coefficient. Those are of the holes alone, and count the undoped crystal's own among them.", "The values without an axis are for grains of all orientations side by side.", "While one sign of carrier conducts, the coefficient depends on how the relaxation time changes with energy, and not on its length. The second set of values has scattering in proportion to the density of states, which in doped crystals missed measurements by more, nearly always falling short, and sometimes had the wrong sign.", "Doping only moves the Fermi level in the static crystal's bands, which is crude at 10²¹ per cm³. Phonon drag and polarons are left out, and whether the crystal can be so doped or so heated isn't calculated.", "The remaining notes are on the crystal's structure and ground state.", "r²SCAN puts Cu's and Ag's filled d levels too high, so such a compound's gap is typically 0.8 to 1.5 eV too narrow, and can close."], "caution": "Some of these results are doubtful; see the notes after them.", "values": {"net_doping_per_cm3": [1e+18, 1e+19, 1e+20, 1e+21], "seebeck_coefficient_microvolt_per_K": {"300 K": [690, 492, 296, 120], "600 K": [778, 580, 382, 193], "900 K": [488, 624, 431, 237]}, "seebeck_coefficient_with_scattering_by_density_of_states_microvolt_per_K": {"300 K": [639, 441, 246, 69], "600 K": [725, 527, 330, 143], "900 K": [-229, 551, 384, 193]}, "seebeck_coefficient_by_axis_microvolt_per_K": {"a": {"300 K": [730, 532, 335, 154], "600 K": [812, 614, 416, 221], "900 K": [296, 647, 458, 261]}, "b": {"300 K": [705, 507, 312, 144], "600 K": [804, 606, 408, 218], "900 K": [542, 643, 449, 253]}, "c": {"300 K": [673, 474, 278, 92], "600 K": [744, 546, 348, 156], "900 K": [572, 593, 398, 204]}}, "conductivity_over_relaxation_time_1e18_per_ohm_m_s": {"300 K": [0.011, 0.11, 1.1, 9.1], "600 K": [0.008, 0.08, 0.79, 7.2], "900 K": [0.0085, 0.064, 0.64, 6.0]}, "conductivity_over_relaxation_time_by_axis_1e18_per_ohm_m_s": {"a": {"300 K": [0.0046, 0.046, 0.47, 5.0], "600 K": [0.0047, 0.047, 0.47, 4.6], "900 K": [0.0066, 0.043, 0.43, 4.2]}, "b": {"300 K": [0.0092, 0.092, 0.91, 8.6], "600 K": [0.0082, 0.082, 0.82, 7.9], "900 K": [0.0094, 0.073, 0.73, 7.1]}, "c": {"300 K": [0.019, 0.19, 1.8, 14], "600 K": [0.011, 0.11, 1.1, 9.0], "900 K": [0.0093, 0.076, 0.75, 6.6]}}, "undoped_seebeck_coefficient_microvolt_per_K": {"600 K": -641, "900 K": -429}, "undoped_seebeck_coefficient_with_scattering_by_density_of_states_microvolt_per_K": {"600 K": -976, "900 K": -639}, "undoped_seebeck_coefficient_by_axis_microvolt_per_K": {"a": {"600 K": -888, "900 K": -605}, "b": {"600 K": -610, "900 K": -378}, "c": {"600 K": -404, "900 K": -254}}, "undoped_conductivity_over_relaxation_time_1e18_per_ohm_m_s": {"600 K": 8.5e-05, "900 K": 0.0078}, "undoped_conductivity_over_relaxation_time_by_axis_1e18_per_ohm_m_s": {"a": {"600 K": 9e-05, "900 K": 0.0089}, "b": {"600 K": 8.1e-05, "900 K": 0.008}, "c": {"600 K": 8.3e-05, "900 K": 0.0066}}, "undoped_carriers_of_each_sign_per_cm3": {"600 K": 2300000000000000.0, "900 K": 2.8e+17}, "fermi_level_below_the_valence_band_top_eV": {"300 K": [-0.15, -0.09, -0.02, 0.06], "600 K": [-0.35, -0.23, -0.11, 0.02], "900 K": [-0.58, -0.41, -0.23, -0.04]}, "conductivity_mass_in_electron_masses": {"300 K": [2.6, 2.6, 2.7, 3.1], "600 K": [3.5, 3.5, 3.6, 3.9], "900 K": [4.4, 4.4, 4.4, 4.7]}, "seebeck_mass_in_electron_masses": {"300 K": [4.6, 4.6, 4.6, 4.5], "600 K": [4.5, 4.5, 4.5, 4.5], "900 K": [4.4, 4.4, 4.4, 4.4]}, "highest_power_factor_over_relaxation_time_1e10_W_per_m_K2_s": {"300 K": 14, "600 K": 27, "900 K": 34}, "doping_at_that_power_factor_per_cm3": {"300 K": 6e+20, "600 K": 1e+21, "900 K": 1e+21}, "seebeck_coefficient_at_that_power_factor_microvolt_per_K": {"300 K": 159, "600 K": 193, "900 K": 237}, "gap_of_these_bands_eV": 1.21}, "structure": {"cell": {"a": 6.246, "b": 6.291, "c": 8.769}, "sites": [["Ag", "4e", 0, 0.25, 0.6283], ["Pd", "4a", 0, 0, 0], ["Rh", "4c", 0.25, 0.25, 0.25], ["O", "8h", 0, 0.0427, 0.2299], ["O", "8i", 0.2096, 0.25, 0.0187]], "relaxed_in": "r²SCAN", "starting_structure": "a calculated one from the Alexandria database"}, "ground_state": {"method": "r²SCAN", "program": "dft", "energy_above_hull_meV_per_atom": 43, "magnetic_order": "none"}, "notes_on_the_results": {"notes": ["HSE06's levels were calculated at every k-point. A rough fit to them, from r²SCAN's bands, served only to choose the first of those k-points.", "The bands have a gap of 1.21 eV, against a gap of 0.27 eV in r²SCAN with spin–orbit coupling.", "Within 0.3 eV of their top, the valence bands have maxima at a point near k = (0, 0.72, 0) (2 valleys), at the zone-boundary point k = (0, 0, 1) (one valley, 0.11 eV lower) and at the zone-boundary point k = (0.5, 0.5, 0.5) (2 valleys, 0.21 eV lower). Here k is in the reciprocal axes of the conventional cell. Valleys with a barrier of under 15 meV between them count as one. Where two bands cross, the interpolation can make the crossing look like a valley.", "The sums count the calculated bands' states within 1.2 eV of the band edges, with BoltzTraP2's limit on the Fermi function's argument (fd._FD_XMAX) set to 60. For the second set, our script finds the mean squared velocity at each energy in bins of 0.005 meV, on up to eight randomly shifted k-meshes.", "BoltzTraP2 interpolated the bands from 172 k-points that symmetry leaves distinct, and misses further points near the edges by about 1 meV. As a check, the sums were repeated with those further points in the interpolation, with other random shifts. That changes the given tables of Seebeck coefficients and conductivities by 1% or less, with a coefficient's size taken as at least 86 μV/K and at most 500.", "The undoped crystal's own electrons and holes change the coefficient by 10 μV/K or more up to 10¹⁸ per cm³ at 900 K, and the second set's often at heavier doping and lower temperature too. Those values hang on the gap, and on giving electrons and holes the same relaxation time.", "The undoped values hang on the gap, and the coefficient above all on the assumption that electrons and holes have the same relaxation time. At 600 K they hold only for a perfect crystal, since a real one's defects can outnumber so few carriers. At 300 K so few carriers cross the gap that they aren't given.", "The highest power factor is sought among the dopings of 10¹⁷ to 10²¹ per cm³ that give the coefficient the carriers' own sign, and leave the Fermi level within 0.5 eV of the gap. At 600 and 900 K it is still rising at one of those limits."]}, "run_times": {"this_property": ["r²SCAN+SOC single point with band energies, 7 runs (14 atoms, 5×5×5 k-mesh): from 12 s (bands at 9 k-points) to 26 s (bands at 61 k-points) on 16 vCPUs (Intel Xeon), summing to 2.4 min.", "Gaussian-process model of a hybrid's correction to the bands, 4 runs: 2 s each on 4 vCPUs (AMD EPYC), summing to 8 s.", "HSE06+SOC single point with band energies, 4 runs (14 atoms, 3×3×3 k-mesh, light settings): from 84 s to 3.5 min (both of those: bands at 12 k-points) on 16 vCPUs (Intel Xeon), summing to 8.7 min.", "HSE06+SOC single point with band energies, 4 runs (14 atoms, 3×3×3 k-mesh, light settings): from 1.9 min (bands at 7 k-points) to 18 min (bands at 72 k-points) on 16 vCPUs (Intel Xeon), summing to 52 min.", "BoltzTraP2, band interpolation and Boltzmann transport, 2 runs (14 atoms, 12 bands): 21 s (172 irreducible k-points) and 21 s (208 irreducible k-points) on 4 vCPUs (AMD EPYC).", "BoltzTraP2, band interpolation and search for valleys (14 atoms, 12 bands, 172 irreducible k-points): 4 s on 4 vCPUs (AMD EPYC).", "Together these used 17 vCPU-hours."]}}